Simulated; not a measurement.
{"material": "P6/mmm LaGa₂(0001) on I4/m Ti₅Te₄(110)", "family": "joints between two conductors", "design": {"substrate": "Ti5Te4", "film": "LaGa2", "fit": 1}, "method": "One abrupt interface between two stoichiometric slabs in vacuum, at 0 K, with the film strained to the substrate. Indices are on the axes of each space group's standard setting. Each crystal was relaxed beforehand in r²SCAN+rVV10 in VASP. The learned potential PET-MAD ranked its faces and endings, and with D3 chose the arrangement, and but for magnetic metals and some other magnets set the film's thinning and inner displacements and each slab's far face, which DFT holds as they are. r²SCAN+rVV10 in our DFT code (PAW, 480 eV, dipole correction) relaxed up to 6 Å on each side of the interface, and the same atoms of each slab alone, for up to three pairs of endings. The values are those of the pair with the highest work of separation less the cost of its two cuts, which is the potential's less what the bare slabs gain in DFT.", "check_against_measurements": {"summary": "The works were compared with published values for 30 pairs. The 6 pairs of solid elements, whose values rest on estimated surface energies, were 0.27 J/m² off (root mean square), but the 24 of a metal on a carbide, nitride or boride, mostly measured as liquid drops and then raised by 28% (the median by which the solid metals' calculated surface energies exceed their liquids' measured surface tensions), were 1.3 J/m² too high on average, and their differences hardly beat predicting none (1.15 against 1.26 J/m²). The work functions of 41 faces, nearly all of elements, were 0.31 eV off, and 0.11 eV too low on average. Works between other compounds, and the distance, are unchecked. About a fifth of the library was added after this comparison: most of its magnets, ordered alloys and semimetals, every crystal of over 24 atoms, and those with Pr, Nd or a noble gas.", "properties": {"work of separation": {"bar": "missed, with an error in a change of 1.18 J/m², against a bar of 0.45 and 1.44 for predicting no change", "least_change_taken_as_resolved": "1.45 J/m²"}, "contact potential": {"bar": "missed, with an error in a change of 0.41 eV, against a bar of 0.30 and 0.82 for predicting no change", "least_change_taken_as_resolved": "0.45 eV"}}}, "warnings": ["Nothing tests how far the two crystals would react in time, or whether this interface could be grown. Other faces, endings or oxygen contents can give very different values."], "substrate": {"formula": "Ti5Te4", "space_group": "I4/m", "lattice_lengths_A": [10.152, 10.152, 3.738], "face": "(110)", "cells_in_the_ending": 1, "outer_planes_before_relaxing": "TiTe, Te at 0.8 Å, Ti at 2.0 Å, Ti at 2.4 Å", "on_the_relaxed_bare_face": "each element's outermost atom lies at a depth of 0.0 Å for Te and 0.6 Å for Ti", "bare_work_function_eV": 3.81}, "film": {"formula": "LaGa2", "space_group": "P6/mmm", "lattice_lengths_A": [4.283, 4.283, 4.457], "face": "(0001)", "cells_in_the_ending": 1, "outer_planes_before_relaxing": "La, Ga₂ at 2.2 Å", "on_the_relaxed_bare_face": "each element's outermost atom lies at a depth of 0.0 Å for La and 1.9 Å for Ga", "note": "The lattice lengths are the unstrained crystal's, and the bare levels the strained film's.", "bare_work_function_eV": 3.38}, "fit": "7 cells of LaGa₂(0001) on 4 of Ti₅Te₄(110), with [1-100] along [1-1-1], in 107.3 Å² and 135 atoms; the film is strained by +0.0% and −3.5% in the plane and +1.9% along its normal", "values": {"work_of_separation_J_per_m2": 1.56, "shortest_distance_across_A": 2.88, "contact_potential_eV": -0.42}, "standard_errors": {}, "definitions": {"work_of_separation_J_per_m2": "The energy to part the interface into two relaxed slabs, with the film still strained.", "shortest_distance_across_A": "The shortest distance between an atom of the substrate and one of the film.", "contact_potential_eV": "The film's work function less the substrate's, on the bare faces that join."}, "search": ["the learned potential PET-MAD, with D3's dispersion, relaxed 32 placings of 2 pairs of endings, and has a work of separation of 1.68 J/m² for this one", "Ti₅Te₄ ends, before relaxing and in one cell of its face, in TiTe, Te at 0.8 Å, Ti at 2.0 Å, Ti at 2.4 Å", "LaGa₂ ends, before relaxing and in one cell of its face, in La, Ga₂ at 2.2 Å"], "other_endings": ["in the same DFT with LaGa₂ ending in Ga₂, La at 2.2 Å, which ranks 0.48 J/m² behind: contact potential +0.63 eV and work of separation 1.06 J/m², with a bare work function of 4.44 eV for LaGa₂ and Ga–Ti nearest across (its joined cell's furthest atom, of Ti, moved 0.52 Å)"], "bonding": "shortest distance across 2.88 Å (La–Ti, the film's atom first); contacts within 1.17 times their covalent radii and 0.7 Å of both atoms' shortest: La–Ti 4.7 per nm² at 2.88–3.70 Å, La–Te 13.0 per nm² at 3.10–3.78 Å", "structure": {"cell_A": [[-1.869, 7.179, 0.0], [-13.082, -7.179, 0.0], [0.0, 0.0, 38.4]], "symbols": "Te Ti Te Ti Ti Ti Te Ti Te Te Ti Te Ti Ti Ti Te Ti Te Te Ti Te Ti Ti Ti Te Ti Te Te Ti Te Ti Ti Ti Te Ti Te Te Ti Te Ti Ti Ti Te Ti Te Te Ti Te Ti Ti Ti Te Ti Te Te Ti Te Ti Ti Ti Te Ti Te Te Ti Te Ti Ti Ti Te Ti Te Ga Ga La Ga Ga La Ga Ga La Ga Ga La Ga Ga La Ga Ga La Ga Ga La Ga Ga La Ga Ga La Ga Ga La Ga Ga La Ga Ga La Ga Ga La Ga Ga La Ga Ga La Ga Ga La Ga Ga La Ga Ga La Ga Ga La Ga Ga La Ga Ga La", "substrate_atoms": 72, "positions_from_the_learned_potential_A": [[-7.48, -1.58, 6.62], [-9.35, 0.38, 7.14], [-7.48, 2.4, 7.4], [-5.61, -2.29, 8.59], [-11.21, -0.04, 9.11], [-9.34, 2.22, 9.48], [-7.48, -2.45, 10.65], [-5.61, -0.45, 11.27], [-7.48, 1.59, 11.47], [-5.61, -1.59, 13.8], [-7.48, 0.45, 14.0], [-9.32, 2.46, 14.58], [-7.45, -2.23, 15.78], [-9.39, 0.04, 16.16], [-7.5, 2.24, 16.68], [-5.61, -2.41, 17.89], [-7.56, -0.42, 18.13], [-9.49, 1.62, 18.61], [-3.74, -1.58, 6.62], [-5.61, 0.38, 7.14], [-3.74, 2.4, 7.4], [-3.74, 4.89, 8.59], [-7.48, -0.04, 9.11], [-5.61, 2.22, 9.48], [-5.61, 4.72, 10.65], [-1.87, -0.45, 11.27], [-3.74, 1.59, 11.47], [-3.74, 5.59, 13.8], [-3.74, 0.45, 14.0], [-5.59, 2.44, 14.67], [-5.55, 4.96, 15.85], [-5.61, 0.01, 16.19], [-3.73, 2.25, 16.77], [-3.7, 4.77, 18.03], [-3.68, -0.38, 18.13], [-5.66, 1.47, 18.7], [-1.87, 5.59, 6.62], [-1.87, 0.38, 7.14], [-13.08, -4.78, 7.4], [-13.08, -2.29, 8.59], [-3.74, -0.04, 9.11], [-1.87, 2.22, 9.48], [-1.87, 4.72, 10.65], [-13.08, -0.45, 11.27], [-13.08, -5.59, 11.47], [-13.08, -1.59, 13.8], [-13.08, -6.72, 14.0], [-1.9, 2.44, 14.65], [-1.91, 4.95, 15.8], [-1.83, 0.01, 16.2], [-13.07, -4.91, 16.65], [-13.07, -2.43, 17.79], [-14.82, -0.39, 18.13], [-1.76, 1.57, 18.72], [-11.21, -1.58, 6.62], [-13.08, 0.38, 7.14], [-9.35, -4.78, 7.4], [-9.34, -2.29, 8.59], [-1.87, 7.14, 9.11], [-11.21, -4.96, 9.48], [-11.21, -2.45, 10.65], [-9.34, -0.45, 11.27], [-11.21, 1.59, 11.47], [-9.34, -1.59, 13.8], [-11.21, 0.45, 14.0], [-11.24, -4.73, 14.56], [-11.22, -2.24, 15.74], [-13.07, 0.04, 16.16], [-9.34, -4.87, 16.56], [-9.37, -2.41, 17.77], [-11.25, -0.46, 18.14], [-11.17, -5.5, 18.57], [-1.51, 1.8, 31.78], [-3.2, 0.07, 31.78], [-2.75, 6.59, 29.79], [-1.51, 1.81, 27.58], [-3.2, 0.08, 27.58], [-2.74, 6.6, 25.34], [-1.51, 1.81, 23.21], [-3.21, 0.09, 22.97], [-2.88, 6.51, 20.99], [-5.52, 0.78, 31.78], [-7.2, -0.96, 31.78], [-4.89, -1.62, 29.79], [-5.52, 0.79, 27.58], [-7.21, -0.95, 27.58], [-4.88, -1.61, 25.37], [-5.51, 0.78, 23.3], [-7.22, -0.96, 23.01], [-5.0, -1.55, 20.98], [-4.45, 4.88, 31.78], [-6.14, 3.15, 31.78], [-3.82, 2.48, 29.79], [-4.45, 4.89, 27.58], [-6.14, 3.16, 27.58], [-3.8, 2.5, 25.36], [-4.44, 4.89, 23.26], [-6.12, 3.18, 22.99], [-3.81, 2.53, 20.98], [-9.52, -0.25, 31.78], [-11.21, -1.98, 31.78], [-8.89, -2.64, 29.79], [-9.52, -0.24, 27.58], [-11.21, -1.97, 27.58], [-8.91, -2.66, 25.36], [-9.53, -0.28, 23.31], [-11.21, -2.02, 22.93], [-8.87, -2.71, 20.94], [-6.59, -3.32, 31.78], [-10.14, 2.12, 31.78], [-7.82, 1.46, 29.79], [-6.59, -3.32, 27.58], [-10.14, 2.13, 27.58], [-7.83, 1.46, 25.4], [-6.58, -3.32, 23.21], [-10.15, 2.12, 23.02], [-7.77, 1.43, 21.16], [-13.53, -1.27, 31.78], [-2.13, 4.17, 31.78], [-12.9, -3.67, 29.79], [-13.53, -1.26, 27.58], [-2.13, 4.18, 27.58], [-12.9, -3.68, 25.34], [-13.53, -1.29, 23.23], [-2.11, 4.17, 22.92], [-12.91, -3.7, 20.81], [-10.59, -4.35, 31.78], [-12.28, -6.08, 31.78], [-11.83, 0.43, 29.79], [-10.59, -4.34, 27.58], [-12.28, -6.07, 27.58], [-11.85, 0.43, 25.35], [-10.61, -4.37, 23.15], [-12.31, -6.09, 22.89], [-11.79, 0.36, 21.11]], "relaxed_positions_A": [[-7.48, -1.58, 6.62], [-9.35, 0.38, 7.14], [-7.48, 2.4, 7.4], [-5.61, -2.29, 8.59], [-11.21, -0.04, 9.11], [-9.34, 2.22, 9.48], [-7.48, -2.45, 10.65], [-5.61, -0.45, 11.27], [-7.48, 1.59, 11.47], [-5.61, -1.59, 13.8], [-7.48, 0.45, 14.0], [-9.3, 2.45, 14.61], [-7.42, -2.23, 15.78], [-9.35, 0.05, 16.16], [-7.45, 2.32, 16.69], [-5.62, -2.34, 17.9], [-7.75, -0.41, 18.22], [-9.48, 1.77, 18.59], [-3.74, -1.58, 6.62], [-5.61, 0.38, 7.14], [-3.74, 2.4, 7.4], [-3.74, 4.89, 8.59], [-7.48, -0.04, 9.11], [-5.61, 2.22, 9.48], [-5.61, 4.72, 10.65], [-1.87, -0.45, 11.27], [-3.74, 1.59, 11.47], [-3.74, 5.59, 13.8], [-3.74, 0.45, 14.0], [-5.6, 2.43, 14.65], [-5.6, 4.92, 15.83], [-5.64, 0.01, 16.2], [-3.78, 2.23, 16.73], [-3.72, 4.7, 17.95], [-3.53, -0.37, 18.15], [-5.65, 1.35, 18.73], [-1.87, 5.59, 6.62], [-1.87, 0.38, 7.14], [-13.08, -4.78, 7.4], [-13.08, -2.29, 8.59], [-3.74, -0.04, 9.11], [-1.87, 2.22, 9.48], [-1.87, 4.72, 10.65], [-13.08, -0.45, 11.27], [-13.08, -5.59, 11.47], [-13.08, -1.59, 13.8], [-13.08, -6.72, 14.0], [-1.89, 2.43, 14.66], [-1.85, 4.94, 15.81], [-1.79, 0.02, 16.21], [-13.04, -4.8, 16.63], [-13.05, -2.34, 17.85], [-14.99, -0.42, 18.23], [-1.77, 1.69, 18.68], [-11.21, -1.58, 6.62], [-13.08, 0.38, 7.14], [-9.35, -4.78, 7.4], [-9.34, -2.29, 8.59], [-1.87, 7.14, 9.11], [-11.21, -4.96, 9.48], [-11.21, -2.45, 10.65], [-9.34, -0.45, 11.27], [-11.21, 1.59, 11.47], [-9.34, -1.59, 13.8], [-11.21, 0.45, 14.0], [-11.25, -4.74, 14.53], [-11.27, -2.27, 15.74], [-13.13, 0.04, 16.16], [-9.4, -4.87, 16.53], [-9.38, -2.46, 17.71], [-11.08, -0.4, 18.1], [-11.21, -5.57, 18.57], [-1.48, 1.84, 31.91], [-3.16, 0.1, 31.91], [-2.72, 6.62, 29.92], [-1.48, 1.84, 27.71], [-3.17, 0.11, 27.71], [-2.71, 6.63, 25.43], [-1.48, 1.84, 23.27], [-3.17, 0.12, 23.06], [-2.83, 6.56, 20.95], [-5.48, 0.81, 31.91], [-7.17, -0.92, 31.91], [-4.85, -1.59, 29.92], [-5.48, 0.82, 27.71], [-7.17, -0.91, 27.71], [-4.85, -1.57, 25.46], [-5.48, 0.83, 23.31], [-7.19, -0.93, 23.13], [-5.01, -1.45, 20.98], [-4.41, 4.91, 31.91], [-6.1, 3.18, 31.91], [-3.78, 2.52, 29.92], [-4.41, 4.92, 27.71], [-6.1, 3.19, 27.71], [-3.77, 2.53, 25.44], [-4.4, 4.92, 23.33], [-6.1, 3.24, 23.03], [-3.79, 2.5, 21.01], [-9.49, -0.22, 31.91], [-11.17, -1.95, 31.91], [-8.86, -2.61, 29.92], [-9.49, -0.21, 27.71], [-11.18, -1.94, 27.71], [-8.88, -2.63, 25.45], [-9.5, -0.25, 23.4], [-11.17, -1.99, 22.98], [-8.81, -2.65, 20.96], [-6.55, -3.29, 31.91], [-10.1, 2.15, 31.91], [-7.79, 1.49, 29.92], [-6.55, -3.28, 27.71], [-10.11, 2.16, 27.71], [-7.78, 1.5, 25.48], [-6.55, -3.29, 23.34], [-10.11, 2.16, 23.15], [-7.79, 1.43, 21.16], [-13.49, -1.24, 31.91], [-2.1, 4.2, 31.91], [-12.86, -3.64, 29.92], [-13.49, -1.23, 27.71], [-2.1, 4.21, 27.71], [-12.88, -3.64, 25.42], [-13.48, -1.26, 23.3], [-2.09, 4.22, 22.98], [-12.87, -3.7, 20.87], [-10.55, -4.32, 31.91], [-12.24, -6.05, 31.91], [-11.79, 0.47, 29.92], [-10.56, -4.31, 27.71], [-12.24, -6.04, 27.71], [-11.82, 0.46, 25.44], [-10.58, -4.35, 23.28], [-12.26, -6.07, 23.0], [-11.7, 0.42, 21.13]], "largest_force_eV_per_A": 0.059}, "run_times": ["structure search with the learned potential PET-MAD and D3 (135 atoms): 161 s on 16 vCPUs (AMD EPYC).", "r²SCAN+rVV10 relaxation of a slab in our DFT code, 2 runs (72 to 135 atoms): 46 to 906 s each on 16 vCPUs (AMD EPYC, Intel Xeon).", "r²SCAN+rVV10 single point of a slab in our DFT code, 2 runs (72 to 135 atoms): 34 to 382 s each on 16 vCPUs (AMD EPYC).", "r²SCAN+rVV10 relaxation of a slab in our DFT code, 3 runs (63 to 135 atoms): 282 to 2,605 s each on 16 vCPUs (AMD EPYC, Intel Xeon).", "r²SCAN+rVV10 single point of a slab in our DFT code, 3 runs (63 to 135 atoms): 225 to 1,359 s each on 16 vCPUs (AMD EPYC)."]}